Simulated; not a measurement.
{"formula": "RbUGeO5", "space_group": "C2/c", "property": "electric field gradients and quadrupole couplings", "method": {"name": "r²SCAN+U (U = 1 eV on uranium)", "program": "dft", "known_error": "In our tests on 74 crystals, none a known magnet or with a U, 83 quadrupole couplings lay typically 10% from the measured ones, but small ones can be far off, and in four salts with nearly degenerate d orbitals Fe's Mössbauer splittings were mostly 1.6 to 3 times too large."}, "notes": ["The gradients are for atoms at rest. Vzz is the tensor's principal value of largest size. A coupling is the size of eQVzz/h, for the isotope's tabulated quadrupole moment Q (Stone, IAEA, INDC(NDS)-0833, 2021). A site's number counts its element's sites in the structure's order.", "Spin–orbit coupling is left out, which can move the gradients at and beside U. In our tests it moved some heavy elements' by next to nothing, and Bi's in Bi₂Se₃ by over half.", "The gradients are those of the magnetic state, whose order, uneven filling of the orbitals or slight distortion can give a site a gradient or an asymmetry that the structure's symmetry forbids. Where it makes a site's atoms differ, the largest is given. An NQR line leaves out the hyperfine field of that order, which would split it.", "The remaining notes are on the crystal's structure and ground state.", "The ground state's moments on uranium are the spins alone, without the orbital moments that spin–orbit coupling brings. The real moments on uranium, and their order, may be quite different, or they may vanish.", "In our tests on UO₂, CeO₂ and CeF₃, the gap in r²SCAN+U was about 1 to 3 eV too narrow (against the measured gaps in Chen and Kaltsoyannis, J. Phys. Chem. C 126, 11426, 2022; Lukens et al., Chemical Science, 2023; and Itoh et al., Journal of Luminescence, 2009).", "With spin–orbit coupling a gap in r²SCAN+U is usually too narrow, so it needn't be nearer the real one than the gap without.", "r²SCAN+U can choose the wrong magnetic order, or give one to a crystal that really has none."], "caution": "The crystal's structure or ground state is in some doubt; see the notes after the results.", "values": {"sites": {"Rb": {"Vzz_1e21_V_per_m2": 6.27, "asymmetry": 0.79, "Vzz_axis": "at 90° to its shortest bond (to O)", "isotope": "87Rb", "quadrupole_coupling_size_MHz": 20.2, "highest_NQR_line_MHz": 11.1}, "U": {"Vzz_1e21_V_per_m2": null}, "Ge": {"Vzz_1e21_V_per_m2": -1.55, "asymmetry": 0.66, "isotope": "73Ge", "quadrupole_coupling_size_MHz": 7.35, "highest_NQR_line_MHz": 1.18}, "O1": {"Vzz_1e21_V_per_m2": 2.4, "asymmetry": 0.09, "isotope": "17O", "quadrupole_coupling_size_MHz": 1.49, "highest_NQR_line_MHz": 0.446}, "O2": {"Vzz_1e21_V_per_m2": 9.18, "asymmetry": 0.12, "isotope": "17O", "quadrupole_coupling_size_MHz": 5.68, "highest_NQR_line_MHz": 1.7}, "O3": {"Vzz_1e21_V_per_m2": 9.52, "asymmetry": 0.08, "isotope": "17O", "quadrupole_coupling_size_MHz": 5.89, "highest_NQR_line_MHz": 1.77}}}, "structure": {"cell": {"a": 7.438, "b": 9.825, "c": 8.009, "beta": 115.47}, "sites": [["Rb", "4e", 0, 0.3344, 0.25], ["U", "4a", 0, 0, 0], ["Ge", "4e", 0, 0.6895, 0.25], ["O", "4e", 0, 0.0593, 0.25], ["O", "8f", 0.0816, 0.2052, 0.617], ["O", "8f", 0.1955, 0.4187, 0.8923]], "relaxed_in": "r²SCAN+U (U = 1 eV on uranium)", "starting_structure": "a calculated one from the Alexandria database"}, "ground_state": {"method": "r²SCAN+U", "program": "dft", "energy_above_hull_meV_per_atom": 32, "magnetic_order": "antiferromagnetic"}, "notes_on_the_results": {"notes": ["In 10²¹ V/m², Vzz comes out as +48.4 (asymmetry 0.19) at U. That isn't given as a value, since the f shell may be partly filled, and this calculation can't be relied on for which of its orbitals are filled.", "The remaining notes are on the crystal's structure and ground state.", "The electrons with a U may settle in several states, and this is the lowest that a search found in this cell."]}, "run_times": {"this_property": ["r²SCAN+U single point with electric field gradients (16 atoms, 180 k-points, spin-polarised): 79 s on 16 vCPUs (Intel Xeon)."]}}